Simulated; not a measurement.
{"formula": "KVOF3", "space_group": "C2/m", "property": "orbital make-up of the electronic states", "method": {"name": "r²SCAN+U (U = 1 eV on V), with Löwdin's projections of the states", "program": "our DFT code", "known_error": "In our tests on eleven compounds of Cr to Ni, VASP's U, which acts on other orbitals than our DFT code's, gave the d states 1 to 9 points more of the valence edge, in one made the lowest empty state another band's, and moved the d states' centre up by up to 0.4 eV and the anion's p down by up to 0.6 in the five where those were compared, while another choice of orbitals often changes a share by 10 to 60% of itself."}, "notes": ["Our DFT code projects the states on free atoms' orbitals, made orthogonal by Löwdin's method, and our own script averages over energy, so counts and shares are approximate.", "A shell's centre is the mean energy of the middle 80% of its filled states, over all its element's atoms, and its marks are the means around their 10% and 90% points. Its count includes its share of the bonds, so a formally empty shell has one too.", "What a shell has below the lowest energy that is counted, as in the 2s bands of N, O and F, is left out, so its count can be short.", "Energies are from the valence-band top, and states are counted down to −12 eV, or −17 for K 3p. A shell may have gaps between its marks, so its centre is a mean and needn't be a level. Weight in a distant band can pull a mark far out, and the centre too.", "The U lowers the filled states of the shell that it acts on and raises the empty ones, so these figures depend on its size.", "The shares of the highest filled and the lowest empty state are means over any states that are degenerate with them. Those within 0.3 eV can differ, since a flatter band nearby can outweigh that state.", "The rest of the states lies in shells that aren't named, such as most elements' outer s, or in no orbital, as between the atoms. Most metals' empty p shells aren't projected on, so their neighbours' counts and shares take in part of that weight.", "The remaining notes are on the crystal's structure and ground state.", "In our tests on five chlorides and bromides, the gap in r²SCAN with a U was up to 1.5 eV too narrow. We have tested no fluoride, whose gap may be several eV too narrow.", "r²SCAN+U can choose the wrong magnetic order, or give one to a crystal that really has none.", "A U can give moments to a compound with one d electron that really has none, as it does the metal SrVO₃, and VO₂, whose ions really pair."], "caution": "The crystal's structure or ground state is in some doubt; see the notes after the results.", "structure": {"cell": {"a": 13.553, "b": 7.533, "c": 7.187, "beta": 104.49}, "sites": [["K", "4i", 0.11, 0, 0.2639], ["K", "4i", 0.3538, 0, 0.6419], ["V", "8j", 0.1446, 0.254, 0.817], ["O", "8j", 0.0248, 0.2882, 0.7767], ["F", "4i", 0.1401, 0, 0.8805], ["F", "4i", 0.3126, 0, 0.2283], ["F", "8j", 0.1671, 0.1977, 0.5777], ["F", "8j", 0.1895, 0.287, 0.095]], "relaxed_in": "r²SCAN+U (U = 1 eV on V)", "starting_structure": "a calculated one from the Materials Project"}, "values": {"filled_shells": {"K 3p": {"electrons_per_atom": 6.0, "centre_eV": -11.95, "lower_mark_eV": -12.2, "upper_mark_eV": -11.7}, "V 3d": {"electrons_per_atom": 2.9, "centre_eV": -3.22, "lower_mark_eV": -5.9, "upper_mark_eV": 0.0}, "O 2p": {"electrons_per_atom": 4.6, "centre_eV": -3.04, "lower_mark_eV": -4.3, "upper_mark_eV": -2.5}, "F 2p": {"electrons_per_atom": 5.6, "centre_eV": -4.5, "lower_mark_eV": -6.0, "upper_mark_eV": -3.1}}, "shares_within_0.3_eV_of_the_valence_band_top_percent": {"V 3d": 80, "F 2p": 18, "the rest": 2}, "shares_within_0.3_eV_of_the_conduction_band_bottom_percent": {"V 3d": 70, "O 2p": 23, "F 2p": 3, "the rest": 3}, "shares_of_the_highest_filled_state_percent": {"V 3d": 79, "F 2p": 19, "the rest": 2}, "shares_of_the_lowest_empty_state_percent": {"V 3d": 71, "O 2p": 23, "F 2p": 2, "the rest": 4}}, "ground_state": {"method": "r²SCAN+U", "program": "our DFT code", "energy_above_hull_meV_per_atom": 0, "magnetic_order": "antiferromagnetic"}, "notes_on_the_results": {"notes": ["The highest energy at which K 3p holds most of the states is −11.66 eV, and the next band begins 4.80 eV above that.", "The remaining notes are on the crystal's structure and ground state.", "The electrons with a U may settle in several states, and this is the lowest that a search found in this cell."]}, "run_times": {"this_property": ["Our DFT code, r²SCAN+U single point with density of states (24 atoms, 4×4×4 k-mesh, 648-point k-mesh for the density of states, spin-polarised): 2.8 min on 16 vCPUs (AMD EPYC)."]}}